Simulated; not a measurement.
{"formula": "Sc7C2Sb3", "space_group": "Cmmm", "property": "electric field gradients and quadrupole couplings", "method": {"name": "r²SCAN", "program": "dft", "known_error": "In our tests on 74 crystals, none a known magnet or with a U, 83 quadrupole couplings lay typically 10% from the measured ones, but small ones can be far off, and in four salts with nearly degenerate d orbitals Fe's Mössbauer splittings were mostly 1.6 to 3 times too large."}, "notes": ["The gradients are for atoms at rest. Vzz is the tensor's principal value of largest size. A coupling is the size of eQVzz/h, for the isotope's tabulated quadrupole moment Q (Stone, IAEA, INDC(NDS)-0833, 2021). A site's number counts its element's sites in the structure's order.", "Spin–orbit coupling is left out, which can move the gradients at and beside Sb. In our tests it moved some heavy elements' by next to nothing, and Bi's in Bi₂Se₃ by over half.", "The gradients are those of the magnetic state, whose order, uneven filling of the orbitals or slight distortion can give a site a gradient or an asymmetry that the structure's symmetry forbids. Where it makes a site's atoms differ, the largest is given. An NQR line leaves out the hyperfine field of that order, which would split it.", "The remaining notes are on the crystal's structure and ground state.", "r²SCAN can give a metal moments that are too large, or that the real one lacks, and can choose the wrong order."], "caution": "Some of these results are doubtful; see the notes after them.", "values": {"sites": {"Sc1": {"Vzz_1e21_V_per_m2": -11.4, "asymmetry": 0.02, "isotope": "45Sc", "quadrupole_coupling_size_MHz": 60.5, "highest_NQR_line_MHz": 13.0}, "Sc2": {"Vzz_1e21_V_per_m2": -4.52, "asymmetry": 0.37, "isotope": "45Sc", "quadrupole_coupling_size_MHz": 24.1, "highest_NQR_line_MHz": 5.09}, "Sc3": {"Vzz_1e21_V_per_m2": -11.4, "asymmetry": 0.01, "isotope": "45Sc", "quadrupole_coupling_size_MHz": 60.8, "highest_NQR_line_MHz": 13.0}, "Sc4": {"Vzz_1e21_V_per_m2": -12.4, "asymmetry": 0.0, "isotope": "45Sc", "quadrupole_coupling_size_MHz": 65.7, "highest_NQR_line_MHz": 14.1}, "C": {"Vzz_1e21_V_per_m2": 0.48, "asymmetry": 0.8}, "Sb1": {"Vzz_1e21_V_per_m2": 1.65, "asymmetry": 0.67, "Vzz_axis": "along a", "isotope": "121Sb", "quadrupole_coupling_size_MHz": 21.6, "highest_NQR_line_MHz": 6.04}, "Sb2": {"Vzz_1e21_V_per_m2": -2.08, "asymmetry": 0.18, "Vzz_axis": "along a", "isotope": "121Sb", "quadrupole_coupling_size_MHz": 27.3, "highest_NQR_line_MHz": 8.13}}}, "structure": {"cell": {"a": 4.497, "b": 23.415, "c": 4.443}, "sites": [["Sc", "2a", 0, 0, 0], ["Sc", "4i", 0, 0.197, 0], ["Sc", "4i", 0, 0.4036, 0], ["Sc", "4j", 0, 0.0972, 0.5], ["C", "4i", 0, 0.0967, 0], ["Sb", "2c", 0.5, 0, 0.5], ["Sb", "4j", 0, 0.3132, 0.5]], "relaxed_in": "r²SCAN", "starting_structure": "a calculated one from the Alexandria database"}, "ground_state": {"method": "r²SCAN", "program": "dft", "energy_above_hull_meV_per_atom": 56, "magnetic_order": "antiferromagnetic"}, "notes_on_the_results": {"notes": ["At Sb1, a coarser mesh of k-points changes the gradient by 5%.", "By Löwdin's projections, Sb1's p orbital along the axis of Vzz holds 1.34 electrons, and the two across it 1.35 each on average; Sb2's p orbital along the axis of Vzz holds 1.34 electrons, and the two across it 1.33 each on average. These counts move charge from anions to cations, so they compare only between sites with like neighbours, and to about 0.03 electron. In our tests an imbalance of under 0.2 electron followed the gradient poorly.", "At Sc1, Sc2, Sc3, Sc4 and C, a coarser mesh of k-points may change the gradient by up to a quarter, or by 0.04 × 10²¹ V/m² where it is small.", "Where the asymmetry is near 1, Vzz's sign and axis say little."]}, "run_times": {"this_property": ["r²SCAN single point with electric field gradients, 2 runs (24 atoms, spin-polarised): 69 s (216 k-points) and 2.2 min (392 k-points) on 16 vCPUs (AMD EPYC).", "r²SCAN single point (24 atoms, 216 k-points, spin-polarised): 91 s on 16 vCPUs (AMD EPYC).", "Together these used 78 vCPU-minutes."]}}